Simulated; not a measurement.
{"formula": "Na3TiV2O6", "space_group": "C2/m", "property": "Bader charges", "method": {"name": "r²SCAN+U (U = 1.4 eV on Ti and 1 eV on V), with Bader's analysis of the density", "program": "our DFT code", "known_error": "In our tests on over 100 crystals, our DFT code's and VASP's mean charges of an element differed by 0.01 e in the median, and by about 0.3 e at most, in perchlorates, where our DFT code's match a calculation with all the electrons."}, "notes": ["A Bader charge is not an oxidation state: in a salt it's usually smaller, and in an alloy it also counts how the atoms share the space.", "Our own script averages the atoms' charges, and gives any maximum of the density on a bond between two like atoms of a non-metal or metalloid to those atoms.", "The remaining notes are on the crystal's structure and ground state.", "In our tests on oxides, the gap in r²SCAN with a U missed measured ones by 0.5 eV on average, and was about as often too wide as too narrow.", "r²SCAN+U can choose the wrong magnetic order, or give one to a crystal that really has none."], "caution": "The crystal's structure or ground state is in some doubt; see the notes after the results.", "structure": {"cell": {"a": 5.292, "b": 8.928, "c": 5.642, "beta": 108.29}, "sites": [["Na", "2a", 0, 0, 0], ["Na", "4g", 0, 0.3287, 0], ["Ti", "2d", 0, 0.5, 0.5], ["V", "4h", 0, 0.1612, 0.5], ["O", "4i", 0.2513, 0, 0.7081], ["O", "8j", 0.2234, 0.339, 0.7025]], "relaxed_in": "r²SCAN+U (U = 1.4 eV on Ti and 1 eV on V)", "starting_structure": "a calculated one from the Alexandria database"}, "values": {"mean_charges_e": {"Na": 0.86, "Ti": 2.33, "V": 1.72, "O": -1.39}, "mean_basin_volumes_Å3": {"Na": 7.5, "Ti": 6.9, "V": 8.8, "O": 13.3}}, "ground_state": {"method": "r²SCAN+U", "program": "our DFT code", "energy_above_hull_meV_per_atom": 0, "magnetic_order": "antiferromagnetic"}, "notes_on_the_results": {"notes": ["The remaining notes are on the crystal's structure and ground state.", "The lowest calculated mixture of competing phases rests on the fitted energy of V, with which that metal's compounds are usually off by 0.1 eV for each of its atoms, and seldom by over 0.3. Alloys and other metal-rich compounds of V are left out in r²SCAN+U, and one of them might lower the mixture."]}, "run_times": {"this_property": ["Our DFT code, r²SCAN+U single point with Bader charges (24 atoms, 180 k-points, spin-polarised): 2.9 min on 16 vCPUs (Intel Xeon)."]}}